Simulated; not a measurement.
{"formula": "Tl2SrNpF8", "space_group": "Pmmm", "property": "Bader charges", "method": {"name": "r²SCAN+U (U = 1 eV on Np), with Bader's analysis of the density", "program": "our DFT code", "known_error": "In our tests on over 100 crystals, our DFT code's and VASP's mean charges of an element differed by 0.01 e in the median, and by about 0.3 e at most, in perchlorates, where our DFT code's match a calculation with all the electrons."}, "notes": ["Sites are numbered by element in the order of the structure's list, and are given only where an element's atoms differ by 0.05 e or more.", "A Bader charge is not an oxidation state: in a salt it's usually smaller, and in an alloy it also counts how the atoms share the space.", "Our own script averages the atoms' charges, and gives any maximum of the density on a bond between two like atoms of a non-metal or metalloid to those atoms.", "The values leave out spin–orbit coupling.", "The remaining notes are on the crystal's structure and ground state.", "The ground state's moments on neptunium are the spins alone, without the orbital moments that spin–orbit coupling brings. The real moments on neptunium, and their order, may be quite different, or they may vanish.", "r²SCAN+U can choose the wrong magnetic order, or give one to a crystal that really has none."], "caution": "The crystal's structure or ground state is in some doubt; see the notes after the results.", "values": {"mean_charges_e": {"Tl": 0.88, "Sr": 1.74, "Np": 2.83, "F": -0.79}, "charges_of_unlike_sites_e": {"F1": -0.84, "F2": -0.77, "F3": -0.77}, "mean_basin_volumes_Å3": {"Tl": 29.3, "Sr": 17.0, "Np": 15.8, "F": 15.1}}, "structure": {"cell": {"a": 4.005, "b": 6.617, "c": 8.12}, "sites": [["Tl", "2q", 0, 0, 0.2379], ["Sr", "1f", 0.5, 0.5, 0], ["Np", "1h", 0.5, 0.5, 0.5], ["F", "2m", 0, 0.2789, 0], ["F", "2n", 0, 0.3149, 0.5], ["F", "4v", 0.5, 0.303, 0.2787]], "relaxed_in": "r²SCAN+U (U = 1 eV on Np)", "starting_structure": "a calculated one from the Alexandria database"}, "ground_state": {"method": "r²SCAN+U", "program": "our DFT code", "energy_above_hull_meV_per_atom": 24, "magnetic_order": "ferromagnetic", "kind_of_order_is_decided_in_this_method": false}, "notes_on_the_results": {"notes": ["The remaining notes are on the crystal's structure and ground state.", "The magnetic order is undecided, since the lowest states are too close to rank with confidence.", "The gap depends on the order: in r²SCAN+U and on the same k-points, another state, with opposed spins and no net moment, has a gap that is 0.11 eV wider."]}, "run_times": {"this_property": ["Our DFT code, r²SCAN+U single point with Bader charges (12 atoms, 224 k-points, spin-polarised): 32 s on 16 vCPUs (Intel Xeon)."]}}